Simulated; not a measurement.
{"formula": "ErHg3", "space_group": "P6_3/mmc", "property": "relaxed structure and formation energy", "method": {"name": "r²SCAN", "program": "our DFT code", "known_error": "On compounds of trivalent lanthanides with 4f in the core in our tests, it missed measured volumes by 1.5% and five formation enthalpies by 0.1 eV per atom on average. Its competing phases and elements may have used one too. Put on one zero, their energies agreed within 0.13 meV per atom in nine of ten, but about one magnetic run in fifty ended in another state."}, "notes": ["A learned potential took the relaxation's first steps, and DFT finished it. No distortion of lower symmetry was looked for, except any that an order of spins or orbitals brings, so the crystal may be unstable against one.", "The values with spin–orbit coupling rest on a further run, with no atom moved. All the others leave it out. In our tests on six compounds, our DFT code and VASP differed by 0.01 eV per atom on average in the coupling's effect on the formation energy. The coupling's change in the states at the Fermi level is from a coarse mesh of k-points, which in our tests left it up to 0.06 per eV per atom off.", "The hull is built from a list of measured and predicted phases of these elements, in the same method. Most of those were relaxed by a learned potential and then loosely by DFT, which in a few left the potential's cell as it was.", "The states at the Fermi level are averaged over about 0.1 eV.", "Er is calculated as trivalent, with its 4f electrons held in the core, so their moment and levels are left out. Its PAW file is pslibrary's, regenerated with an added f projector that was set by agreement with VASP.", "Holding 4f in the core leaves false steps in formation energy from one lanthanide to the next. The energy above the hull mostly cancels these steps. A frozen 4f shell overstates the lanthanides' contraction. In our r²SCAN tests against measured cells, insulators' volumes were typically 2% too large with Pr or Nd and 1 to 2% too small with Dy to Tm, against 0.5% too large with Y, La or Lu.", "Its values with spin–orbit coupling are our DFT code's without it, plus the changes that VASP finds in r²SCAN, since our DFT code can't add it with our PAW files that hold 4f electrons in the core."], "caution": "Some of these results are doubtful; see the notes after them.", "values": {"formation_energy_eV_per_atom": -0.399, "energy_above_hull_meV_per_atom": 0, "band_gap_eV": 0.0, "states_at_fermi_level_per_eV_per_atom": 0.44, "unenhanced_sommerfeld_coefficient_mJ_per_K2_per_mol_of_atoms": 1.03, "density_g_per_cm3": 13.98, "volume_Å3_per_atom": 22.84, "magnetic_order_without_4f_moments": "none", "formation_energy_with_spin_orbit_eV_per_atom": -0.423, "band_gap_with_spin_orbit_eV": 0.0, "states_at_fermi_level_with_spin_orbit_per_eV_per_atom": 0.48, "dimensions_of_bonding": 3, "is_polar": false, "nearest_neighbours_Å": {"Er–Hg": 3.1}, "neighbours": {"Er": "12 Hg (6 at 3.10 and 6 at 3.28 Å) [anticuboctahedron]", "Hg": "4 Er (2 at 3.10 and 2 at 3.28 Å) and 8 Hg (4 at 3.10, 2 at 3.27 and 2 at 3.28 Å) [anticuboctahedron]"}, "lowest_mixture_of_other_formulas": [{"formula": "ErHg5", "space_group": "Cmmm", "share_of_atoms": 0.6, "formation_energy_eV_per_atom": -0.248, "structure_is_from": "Alexandria"}, {"formula": "Er3Hg5", "space_group": "Cmcm", "share_of_atoms": 0.4, "formation_energy_eV_per_atom": -0.523, "structure_is_from": "OQMD"}], "energy_above_that_mixture_meV_per_atom": -41}, "structure": {"cell": {"a": 6.55, "c": 4.917}, "sites": [["Er", "2c", "1/3", "2/3", 0.25], ["Hg", "6h", 0.8331, 0.6662, 0.25]], "relaxed_in": "r²SCAN", "before_relaxation": {"source": "a calculated one from the Materials Project", "space_group": "P6_3/mmc", "cell": {"a": 6.564, "c": 4.93}, "sites": [["Er", "2c", "1/3", "2/3", 0.25], ["Hg", "6h", 0.8333, 0.6666, 0.25]]}}, "notes_on_the_results": {"notes": ["The formation energy is relative to hcp Er (taken without spin, though weak 5d moments would lower it by about 20 meV per atom) and solid Hg.", "Learned potentials relaxed some other structures of this formula and put them higher, and DFT didn't calculate them, so one may still be lower. The nearest is in space group Fm-3m, and is estimated to lie about 55 meV per atom higher.", "The relaxed crystal is itself among the listed phases, one from the Materials Project, and the Materials Project or the COD lists a sample in its space group.", "No lower state came from starting with parallel or opposed spins."]}, "run_times": {"relaxation_and_ground_state": ["The learned potential PET-OMat, first guess at the structure, which DFT may not use (8 atoms): 9 s on 4 vCPUs (AMD EPYC).", "Our DFT code, r²SCAN single point, 10 runs (8 atoms): from 6 s (189 k-points, light settings) to 20 s (640 k-points) on 4 vCPUs (AMD EPYC), summing to 1.9 min.", "Our DFT code, r²SCAN single point, 3 runs (16 atoms, spin-polarised, light settings): from 7 s (108 k-points) to 21 s (144 k-points) on 16 vCPUs (AMD EPYC), summing to 39 s.", "Our DFT code, r²SCAN relaxation (8 atoms, 288 k-points, 5 steps): 19 s on 4 vCPUs (AMD EPYC).", "Our DFT code, r²SCAN relaxation (8 atoms, 640 k-points, 5 steps): 12 s on 16 vCPUs (AMD EPYC).", "Our DFT code, r²SCAN single point with band energies (8 atoms, 288 k-points, bands at 120 k-points): 25 s on 4 vCPUs (AMD EPYC)."]}}